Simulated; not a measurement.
{"material": "amorphous SiO₂/largely crystalline HfO₂ with an oxide layer of 50% Gd and 50% Ti", "family": "dipole layers between amorphous silica and largely crystalline hafnia", "design": {"dopant": "Gd", "codopant": "Ti", "share": 50}, "added_cations_1e14_per_cm2": {"Gd": 3.63, "Ti": 3.63}, "method": "Learned potentials made this structure. NEP89 quenched the two films, and PET-MAD relaxed them, and then, with every mass set to 25 u, melted the middle of the stack at 5000 K, held it at 3200 K for 4.5 ps, cooled it to 1400 K in 9 ps and then to 100 K, and relaxed it. r²SCAN in VASP at 420 eV (PAW, Γ point, dipole correction) then relaxed it for up to 12 steps, towards 0.12 eV/Å. Atoms tagged 0 stayed where the potentials put them, and those tagged 2 moved as one body. A threshold shift is the vacuum step of a blank, which is the same stack with a layer of HfO₂, less this stack's. The learned potential is poor for open 4f shells, so it melted Y in place of Gd, and only the DFT relaxation tells the two apart. There Gd is trivalent, with its 4f electrons held in the core, so their levels are left out of the gap. Our DFT code has no PAW file of Eu, Gd or Yb with 4f in the core, so VASP calculated these cells. The undoped ones are our DFT code's.", "check_against_measurements": "This method missed its check: for six elements, differences between mean shifts were 0.32 V off, where 0.25 was allowed and predicting no change gives 0.44. That supports a large change's direction, and not its size. The other quantities are unchecked. Measured with Gd alone, in other stacks: about −0.35 V from a cap of unknown dose, though +0.11 V without the gate's silicon overlayer (Caraveo-Frescas et al., Applied Physics Letters, 2012). Measured with Ti alone, in other stacks: about +0.25 V for 1 nm of its oxide (Maeng et al., Applied Physics Letters 96, 082905, 2010).", "limits": "There is no silicon channel, gate metal or fixed charge, and the layer was put at the interface by hand. The potentials have no explicit long-range electrostatics. PET-MAD's energies favour large dipoles more than r²SCAN's do, so it probably exaggerates differences between layers. The slab's free faces can set its gap. The melt's height is fixed by an assumed volume for each oxide, which the added thickness mostly repeats.", "note": "This is one small glass. Its step scatters from glass to glass by 0.6 to 1.2 V, depending on the layer, so only the mean of many is a prediction. A state's shares are of its weight inside VASP's PAW spheres, and another division would give other shares.", "zero_of_the_shifts": "The blank only adds HfO₂ to HfO₂, which should shift nothing, yet its vacuum step lies 0.26 ± 0.05 V from that of the stack with no layer, for an unknown cause. So the zero of these shifts is unsure by about that much, and those from the blank were mostly more negative than the measured ones.", "threshold_shift_of_all_cells_V": {"mean": -0.309, "standard_error": 0.072, "cells": 126, "mean_from_the_stack_with_no_layer": -0.04}, "r2SCAN": {"vacuum_step_hafnia_less_silica_eV": -1.07, "slab_gap_eV": 3.692, "highest_filled_state_shares": {"O": 0.95, "Si": 0.0, "Hf": 0.05, "Gd": 0.0, "Ti": 0.0}, "lowest_empty_state_shares": {"O": 0.08, "Si": 0.0, "Hf": 0.03, "Gd": 0.02, "Ti": 0.87}, "threshold_shift_V": -0.556, "largest_force_left_eV_per_angstrom": 0.1, "dopants": {"Gd": {"effective_coordination_number": 5.39, "oxygen_bond_angstrom": 2.304, "share_of_its_oxygens_on_Si": 0.55, "share_of_its_oxygens_on_Hf": 0.3}, "Ti": {"effective_coordination_number": 4.29, "oxygen_bond_angstrom": 1.865, "share_of_its_oxygens_on_Si": 0.24, "share_of_its_oxygens_on_Hf": 0.47}}, "Si_O_Si_bridges": 42, "oxygens_on_one_Si": 12, "O_O_bonds": 0}, "structure_from_the_learned_potentials": {"cell_angstrom": [10.5, 10.5, 29.0], "elements": "O Si O O O O O O O O O O O Si Si Si O O Si Si O O O O Si Si O Si Si O Si O Si O O O O Si O Si Si O O O Si O O O O O Si O O O O O O O Si O Si O Si O O Si Si Si Si O O O O Hf O O O Hf O O O Hf O O Hf O O Hf Hf O O Hf O O O O Hf O O O O Hf Hf O Hf O Hf Hf O Hf O O O Hf O O Hf O O Hf O O O Hf Hf O Hf O O O O Hf Hf O O Hf O O O O O Hf O O Gd O Ti O Ti Gd Gd O Ti O O O O O O O Gd O O Ti O O", "tags": "1001100011101111001100100000111001101100011111010110100111100001110011001211212221112211222111111221212222212112122211212211211122122112211122211111111111111111111111", "positions_angstrom": [[7.89, 5.304, 14.317], [8.002, 7.991, 6.142], [7.133, 3.147, 7.513], [7.992, 6.529, 9.566], [1.177, 6.063, 10.848], [8.863, 3.274, 5.606], [6.727, 7.056, 5.756], [1.797, 2.548, 8.592], [0.564, 5.276, 15.571], [3.161, 7.805, 9.997], [5.984, 8.926, 13.39], [3.029, 1.208, 6.678], [9.575, 10.332, 12.26], [5.479, 1.374, 13.885], [0.6, 4.582, 11.535], [4.088, 6.908, 13.849], [7.755, 9.486, 5.481], [6.931, 1.698, 5.257], [4.851, 4.948, 11.545], [4.743, 9.463, 12.526], [6.109, 5.636, 7.889], [7.339, 0.576, 7.617], [0.168, 3.52, 10.37], [2.779, 5.827, 8.494], [5.842, 5.8, 6.302], [6.678, 1.872, 8.384], [9.803, 2.257, 8.061], [6.895, 0.259, 6.058], [4.401, 8.793, 9.554], [4.098, 9.896, 19.726], [8.644, 4.347, 13.236], [10.271, 7.116, 8.274], [10.006, 3.238, 6.743], [1.055, 9.069, 11.15], [5.208, 3.39, 11.493], [5.298, 10.439, 6.06], [5.944, 5.708, 10.654], [6.647, 2.61, 11.492], [10.113, 4.796, 7.189], [2.876, 5.554, 6.894], [8.895, 7.682, 8.932], [6.998, 2.09, 9.972], [7.726, 3.68, 12.063], [6.488, 1.412, 12.562], [9.971, 9.923, 13.802], [1.606, 3.978, 12.601], [8.03, 8.326, 7.727], [3.454, 5.214, 10.843], [1.516, 6.285, 6.309], [4.26, 0.348, 13.277], [10.248, 9.918, 10.81], [4.183, 9.732, 8.226], [5.135, 2.869, 14.362], [0.881, 2.665, 6.094], [4.234, 6.1, 6.171], [9.248, 8.916, 9.954], [5.061, 7.015, 15.115], [4.766, 9.636, 10.908], [2.608, 6.281, 10.002], [3.01, 3.944, 6.701], [10.464, 6.344, 6.85], [6.355, 4.455, 5.486], [4.367, 0.51, 7.264], [9.807, 5.177, 12.384], [0.115, 0.826, 10.037], [6.395, 6.415, 9.29], [2.219, 2.569, 7.013], [7.271, 3.165, 5.901], [0.348, 2.262, 9.33], [5.659, 7.847, 9.19], [9.401, 7.14, 5.844], [5.075, 1.674, 8.166], [7.469, 1.892, 20.059], [9.193, 9.998, 23.315], [5.687, 7.129, 18.08], [0.624, 7.62, 16.608], [5.692, 8.535, 21.922], [9.066, 5.845, 19.567], [2.193, 0.758, 21.735], [2.194, 3.283, 21.924], [7.443, 0.792, 23.691], [5.754, 0.526, 19.588], [3.19, 4.625, 15.882], [0.394, 9.949, 19.712], [7.442, 7.416, 22.212], [3.941, 6.043, 23.683], [3.942, 7.214, 20.049], [3.884, 3.14, 18.498], [2.193, 10.0, 23.317], [3.944, 8.851, 23.743], [9.191, 0.752, 21.732], [7.416, 3.112, 18.329], [7.307, 4.622, 19.708], [2.211, 9.142, 18.474], [9.495, 4.146, 18.616], [1.881, 4.264, 18.507], [7.424, 8.35, 18.234], [3.943, 0.792, 23.687], [2.193, 8.533, 21.925], [2.34, 1.736, 18.162], [5.694, 6.009, 21.73], [2.323, 5.948, 19.569], [3.943, 2.168, 22.216], [9.193, 3.278, 21.927], [5.693, 4.752, 23.312], [7.44, 3.602, 23.742], [3.941, 7.419, 22.214], [0.458, 2.832, 18.237], [7.442, 8.85, 23.739], [5.837, 9.121, 15.442], [3.957, 1.93, 20.123], [0.444, 3.599, 23.742], [7.635, 3.174, 16.26], [5.694, 10.001, 23.315], [9.194, 8.53, 21.924], [0.44, 6.04, 23.692], [9.13, 0.416, 19.588], [7.393, 9.833, 19.772], [9.196, 6.002, 21.731], [2.23, 0.369, 19.665], [2.187, 6.007, 21.733], [3.943, 3.602, 23.742], [3.99, 4.634, 19.846], [4.076, 8.467, 18.188], [0.442, 7.413, 22.217], [5.798, 9.635, 17.749], [5.667, 5.782, 19.546], [2.525, 6.714, 14.334], [0.443, 8.849, 23.743], [7.442, 6.043, 23.683], [5.638, 1.961, 18.187], [2.192, 4.751, 23.315], [7.442, 2.165, 22.217], [7.484, 8.276, 16.104], [0.443, 6.715, 19.91], [0.443, 2.164, 22.216], [5.693, 3.285, 21.921], [9.773, 8.282, 13.954], [4.721, 5.601, 13.053], [0.405, 1.931, 20.05], [5.695, 0.759, 21.735], [9.193, 4.75, 23.316], [0.441, 0.79, 23.687], [6.148, 0.549, 15.103], [9.19, 6.828, 15.626], [3.759, 9.271, 16.088], [9.068, 2.133, 15.603], [9.03, 1.673, 17.956], [2.061, 6.098, 16.108], [1.195, 7.807, 12.77], [1.68, 3.42, 14.674], [2.656, 1.537, 15.22], [2.298, 10.382, 15.417], [9.244, 0.429, 14.838], [8.659, 6.684, 17.811], [0.211, 2.616, 16.22], [9.376, 3.123, 14.058], [2.873, 6.708, 17.752], [5.563, 4.391, 17.763], [3.673, 8.179, 12.828], [5.72, 4.581, 15.471], [7.444, 7.164, 20.055], [1.161, 9.879, 13.934], [0.484, 9.038, 17.743], [0.925, 10.371, 16.623], [9.169, 9.412, 18.042]]}, "structure_after_r2SCAN": {"cell_angstrom": [10.5, 10.5, 29.0], "elements": "O Si O O O O O O O O O O O Si Si Si O O Si Si O O O O Si Si O Si Si O Si O Si O O O O Si O Si Si O O O Si O O O O O Si O O O O O O O Si O Si O Si O O Si Si Si Si O O O O Hf O O O Hf O O O Hf O O Hf O O Hf Hf O O Hf O O O O Hf O O O O Hf Hf O Hf O Hf Hf O Hf O O O Hf O O Hf O O Hf O O O Hf Hf O Hf O O O O Hf Hf O O Hf O O O O O Hf O O Gd O Ti O Ti Gd Gd O Ti O O O O O O O Gd O O Ti O O", "tags": "1001100011101111001100100000111001101100011111010110100111100001110011001211212221112211222111111221212222212112122211212211211122122112211122211111111111111111111111", "positions_angstrom": [[7.921, 5.103, 14.196], [8.002, 7.991, 6.142], [7.133, 3.147, 7.513], [8.009, 6.524, 9.574], [1.192, 6.007, 10.793], [8.863, 3.274, 5.606], [6.727, 7.056, 5.756], [1.797, 2.548, 8.592], [0.646, 5.025, 15.311], [3.168, 7.8, 9.975], [6.142, 8.819, 13.232], [3.029, 1.208, 6.678], [9.629, 10.313, 12.186], [5.543, 1.219, 13.817], [0.63, 4.512, 11.455], [4.182, 6.776, 13.724], [7.755, 9.486, 5.481], [6.931, 1.698, 5.257], [4.892, 4.832, 11.474], [4.862, 9.347, 12.432], [6.109, 5.636, 7.889], [7.339, 0.576, 7.617], [0.101, 3.504, 10.302], [2.779, 5.827, 8.494], [5.842, 5.8, 6.302], [6.678, 1.872, 8.384], [9.803, 2.257, 8.061], [6.895, 0.259, 6.058], [4.417, 8.771, 9.52], [4.204, 9.589, 19.429], [8.7, 4.157, 13.131], [10.271, 7.116, 8.274], [10.006, 3.238, 6.743], [1.083, 9.022, 11.03], [5.205, 3.266, 11.396], [5.298, 10.439, 6.06], [5.997, 5.589, 10.606], [6.656, 2.503, 11.442], [10.113, 4.796, 7.189], [2.876, 5.554, 6.894], [8.895, 7.682, 8.932], [7.044, 2.004, 9.944], [7.736, 3.586, 11.959], [6.53, 1.286, 12.485], [10.029, 9.78, 13.676], [1.707, 3.843, 12.397], [8.03, 8.326, 7.727], [3.498, 5.234, 10.836], [1.516, 6.285, 6.309], [4.331, 0.181, 13.229], [10.283, 9.895, 10.739], [4.183, 9.732, 8.226], [5.16, 2.712, 14.241], [0.881, 2.665, 6.094], [4.234, 6.1, 6.171], [9.236, 8.926, 9.922], [5.157, 6.922, 14.98], [4.823, 9.628, 10.839], [2.634, 6.273, 9.99], [3.01, 3.944, 6.701], [10.464, 6.344, 6.85], [6.355, 4.455, 5.486], [4.367, 0.51, 7.264], [9.867, 5.063, 12.364], [0.165, 0.8, 9.992], [6.42, 6.383, 9.289], [2.219, 2.569, 7.013], [7.271, 3.165, 5.901], [0.35, 2.24, 9.307], [5.658, 7.799, 9.189], [9.401, 7.14, 5.844], [5.075, 1.674, 8.166], [7.58, 1.569, 19.754], [9.297, 9.645, 22.99], [5.801, 6.841, 17.812], [0.757, 7.386, 16.325], [5.797, 8.181, 21.597], [9.176, 5.532, 19.274], [2.297, 0.404, 21.41], [2.298, 2.93, 21.598], [7.548, 0.438, 23.366], [5.857, 0.211, 19.28], [3.302, 4.447, 15.62], [0.482, 9.636, 19.432], [7.546, 7.063, 21.886], [4.045, 5.689, 23.358], [4.053, 6.883, 19.756], [3.99, 2.832, 18.24], [2.298, 9.646, 22.991], [4.048, 8.497, 23.418], [9.295, 0.399, 21.407], [7.506, 2.826, 18.08], [7.417, 4.332, 19.421], [2.31, 8.794, 18.263], [9.625, 3.841, 18.364], [1.975, 3.972, 18.205], [7.534, 8.053, 17.992], [4.048, 0.439, 23.361], [2.298, 8.179, 21.599], [2.451, 1.449, 17.913], [5.798, 5.655, 21.405], [2.425, 5.627, 19.278], [4.047, 1.814, 21.891], [9.297, 2.924, 21.602], [5.797, 4.398, 22.987], [7.544, 3.249, 23.416], [4.046, 7.065, 21.888], [0.577, 2.532, 17.96], [7.546, 8.497, 23.413], [5.966, 8.96, 15.289], [4.072, 1.592, 19.822], [0.548, 3.246, 23.416], [7.725, 2.997, 16.057], [5.798, 9.648, 22.99], [9.299, 8.176, 21.598], [0.544, 5.687, 23.366], [9.228, 0.12, 19.282], [7.5, 9.531, 19.499], [9.301, 5.648, 21.406], [2.334, 0.046, 19.37], [2.292, 5.653, 21.408], [4.048, 3.248, 23.416], [4.074, 4.317, 19.569], [4.175, 8.158, 17.93], [0.547, 7.059, 21.892], [5.911, 9.343, 17.507], [5.756, 5.47, 19.257], [2.614, 6.573, 14.149], [0.548, 8.496, 23.418], [7.547, 5.69, 23.358], [5.744, 1.674, 17.91], [2.297, 4.397, 22.99], [7.546, 1.811, 21.892], [7.591, 8.056, 15.879], [0.549, 6.393, 19.617], [0.548, 1.811, 21.89], [5.797, 2.931, 21.596], [9.834, 8.14, 13.73], [4.827, 5.44, 12.997], [0.489, 1.593, 19.745], [5.8, 0.405, 21.409], [9.297, 4.396, 22.99], [0.545, 0.436, 23.362], [6.248, 0.4, 15.013], [9.275, 6.602, 15.365], [3.857, 9.071, 15.92], [9.142, 1.907, 15.462], [9.119, 1.404, 17.642], [2.12, 5.878, 15.874], [1.257, 7.683, 12.623], [1.835, 3.188, 14.451], [2.823, 1.333, 15.124], [2.413, 10.177, 15.268], [9.276, 0.186, 14.765], [8.786, 6.414, 17.545], [0.338, 2.382, 15.969], [9.415, 2.89, 13.871], [2.983, 6.425, 17.503], [5.644, 4.11, 17.555], [3.816, 8.047, 12.702], [5.814, 4.46, 15.295], [7.551, 6.845, 19.763], [1.214, 9.754, 13.806], [0.582, 8.763, 17.52], [1.031, 10.166, 16.481], [9.256, 9.14, 17.773]]}, "run_times": ["melt and quench of 2 cells with the learned potential PET-MAD, 64 runs (166 atoms): 3,699 to 5,642 s each on 4 vCPUs (AMD EPYC).", "r²SCAN relaxation in VASP, 128 runs (166 atoms): 1,316 to 18,866 s each on 16 vCPUs (AMD EPYC, Intel Xeon).", "HSE06 single point in VASP, 4 runs (166 atoms): 1,279 to 2,992 s each on 16 vCPUs (AMD EPYC, Intel Xeon)."]}